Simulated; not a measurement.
{"formula": "Ti3Mn2Fe", "space_group": "P4/mmm", "property": "magnetic ordering temperature, exchange couplings and magnons", "method": {"name": "r²SCAN linear response, with a classical Monte Carlo", "program": "The DFT code and UppASD 6.0.2"}, "notes": ["The spins are turned slightly, with all the electrons free to relax, and the energy is mapped on E = −Σ J e·e over pairs of unit vectors, so a positive J favours parallel spins.", "The Curie–Weiss temperature is much rougher than an ordering temperature, and can have the wrong sign where couplings compete.", "A coupling's neighbours are the number of such pairs that an atom of its first site has, on average.", "An element's sites are numbered as they come in the structure.", "The remaining notes are on the crystal's structure and ground state.", "r²SCAN puts the magnetic metals Cr, Fe and Co too low in energy beside many of their compounds, so one that has been made can seem unstable, most of all where that element is among its competing phases.", "r²SCAN can give a metal moments that are too large, or that the real one lacks, and can choose the wrong order."], "caution": "Some of these results are doubtful; see the notes after them.", "values": {"curie_temperature_K": 787, "mean_field_temperature_K": 984, "curie_weiss_temperature_K": 983, "model_keeps_the_order": true, "magnon_bandwidth_meV": 489, "mean_spins_by_hirshfeld_partitioning_μB": {"Mn": 1.81, "Fe": 1.27}, "chief_couplings": [{"pair": "Fe–Fe", "distance_Å": 3.0, "neighbours": 4, "J_meV": 26.8}, {"pair": "Fe–Fe", "distance_Å": 6.01, "neighbours": 4, "J_meV": 9.8}, {"pair": "Mn–Mn", "distance_Å": 3.0, "neighbours": 5, "J_meV": 31.8}, {"pair": "Mn–Mn", "distance_Å": 4.25, "neighbours": 8, "J_meV": 5.5}, {"pair": "Mn–Mn", "distance_Å": 5.2, "neighbours": 4, "J_meV": 5.6}, {"pair": "Mn–Fe", "distance_Å": 3.01, "neighbours": 1, "J_meV": 20.1}]}, "structure": {"cell": {"a": 3.004, "c": 9.026}, "sites": [["Ti", "1a", 0, 0, 0], ["Ti", "2g", 0, 0, 0.3377], ["Mn", "2h", 0.5, 0.5, 0.1666], ["Fe", "1d", 0.5, 0.5, 0.5]], "relaxed_in": "r²SCAN", "starting_structure": "a calculated one from the Alexandria database"}, "ground_state": {"method": "r²SCAN", "program": "dft", "energy_above_hull_meV_per_atom": 5, "magnetic_order": "ferrimagnetic"}, "notes_on_the_results": {"notes": ["In this calculation it is a metal. The moments on Ti1 (0.94 μB) and Ti2 (0.94 μB) count as induced, and not as spins. Induced moments are by Hirshfeld's partitioning. The spins of Mn and Fe are given the atoms' own moments, by Hirshfeld's partitioning, since the DFT code's figure for the moment that turns with each is much smaller, or of the other sign. The magnons depend on that choice, and are rough.", "All of one atom's couplings add up to: Mn +266, Fe +219 meV. The model fades them out between 12 and 24 Å, and each sum is of the faded ones, though the chief couplings are given whole.", "In the model this order is stable against every small turn, so no spiral, canting or other order lies lower.", "The magnons are from linear spin-wave theory without anisotropy, and the stiffness D of ħω = Dq² is 1600 meV Å², the geometric mean of three principal values that run from 1300 to 1800. That is an exchange stiffness A of 16 pJ/m. The stiffness is for the crystal's own net moment, which is 0.43 times the sum of the model's spins. With the two so far apart, neither stiffness is given as a value. The higher magnons would be broadened by the electrons' spin flips.", "The response is on a k-mesh of 1,024 points, with a smearing of 0.1 eV.", "A metal's distant couplings converge slowly. In our test on 142 metals of up to 16 atoms, by the force theorem, a k-mesh 1.5 times as fine, with the couplings faded out by 36 Å, changed the mean-field temperature by a median 1%. It changed those stiffnesses and magnon speeds that we would give as values by a median 3%, and one in ten by over 14%, and it reversed the order's stability against small turns in 9 of the metals."]}, "run_times": {"this_property": ["r²SCAN single point (6 atoms, 243 k-points, spin-polarised, light settings): 8 s on 4 vCPUs (AMD EPYC).", "r²SCAN single point with exchange couplings (6 atoms, 1,024 k-points, spin-polarised): 16 min on 4 vCPUs (Intel Xeon).", "UppASD, classical Heisenberg Monte Carlo temperature scan with the model's ground state and spin waves (3 spins and 3,153 couplings per cell, supercells of some thousands of spins): 8.9 min on 4 vCPUs (Intel Xeon).", "Together these used 1.7 vCPU-hours."]}}